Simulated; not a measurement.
{"formula": "BaSrAs2", "space_group": "P-62m", "property": "Seebeck coefficient against doping and temperature", "of": {"carriers": "holes"}, "method": {"name": "Boltzmann equation at a constant relaxation time, on r²SCAN's bands with spin–orbit coupling and without rVV10", "program": "The DFT code and BoltzTraP2 26.3.1", "known_error": "In our tests on 18 doped crystals with gaps under 1 eV in r²SCAN, it missed 76 measured coefficients by 24 μV/K in the median, and nine in ten by under 100."}, "notes": ["BoltzTraP2 interpolated the bands from 150 k-points that symmetry leaves distinct, and misses further points near the edges by about 1 meV.", "The undoped values hang on the gap, and the coefficient above all on the assumption that electrons and holes have the same relaxation time. At 300 K they hold only for a perfect crystal, since a real one's defects can outnumber so few carriers.", "Each mass is that of one parabolic band with as many holes and the same conductivity or Seebeck coefficient. Those are of the holes alone, and count the undoped crystal's own among them.", "The values without an axis are for grains of all orientations side by side.", "While one sign of carrier conducts, the coefficient depends on how the relaxation time changes with energy, and not on its length. The second set of values has scattering in proportion to the density of states, which in doped crystals missed measurements by more, nearly always falling short, and sometimes had the wrong sign.", "Doping only moves the Fermi level in the static crystal's bands, which is crude at 10²¹ per cm³. Phonon drag and polarons are left out, and whether the crystal can be so doped or so heated isn't calculated."], "caution": "Some of these results are doubtful; see the notes after them.", "values": {"net_doping_per_cm3": [1e+18, 1e+19, 1e+20, 1e+21], "seebeck_coefficient_microvolt_per_K": {"300 K": [452, 259, 103, 37], "600 K": [266, 363, 189, 70], "900 K": [-262, 51, 246, 102]}, "seebeck_coefficient_with_scattering_by_density_of_states_microvolt_per_K": {"300 K": [391, 201, 49, -22], "600 K": [227, 284, 107, -19], "900 K": [-180, 60, 158, 8]}, "seebeck_coefficient_by_axis_microvolt_per_K": {"a": {"300 K": [451, 258, 102, 38], "600 K": [478, 366, 190, 71], "900 K": [202, 346, 253, 100]}, "c": {"300 K": [453, 260, 103, 36], "600 K": [116, 359, 188, 68], "900 K": [-372, -104, 239, 104]}}, "conductivity_over_relaxation_time_1e18_per_ohm_m_s": {"300 K": [0.038, 0.37, 3.3, 19], "600 K": [0.043, 0.3, 2.7, 15], "900 K": [0.42, 0.39, 1.9, 11]}, "conductivity_over_relaxation_time_by_axis_1e18_per_ohm_m_s": {"a": {"300 K": [0.028, 0.28, 2.4, 14], "600 K": [0.027, 0.22, 2.0, 11], "900 K": [0.12, 0.2, 1.4, 8.6]}, "c": {"300 K": [0.057, 0.56, 5.0, 28], "600 K": [0.076, 0.45, 4.1, 22], "900 K": [1.0, 0.76, 2.9, 17]}}, "undoped_seebeck_coefficient_microvolt_per_K": {"300 K": -412, "600 K": -304, "900 K": -292}, "undoped_seebeck_coefficient_with_scattering_by_density_of_states_microvolt_per_K": {"300 K": -521, "600 K": -239, "900 K": -205}, "undoped_seebeck_coefficient_by_axis_microvolt_per_K": {"a": {"300 K": 148, "600 K": 188, "900 K": 169}, "c": {"300 K": -619, "600 K": -446, "900 K": -390}}, "undoped_conductivity_over_relaxation_time_1e18_per_ohm_m_s": {"300 K": 8.3e-05, "600 K": 0.039, "900 K": 0.44}, "undoped_conductivity_over_relaxation_time_by_axis_1e18_per_ohm_m_s": {"a": {"300 K": 3.4e-05, "600 K": 0.013, "900 K": 0.12}, "c": {"300 K": 0.00018, "600 K": 0.091, "900 K": 1.1}}, "undoped_carriers_of_each_sign_per_cm3": {"300 K": 670000000000000.0, "600 K": 3.7e+17, "900 K": 5e+18}, "fermi_level_below_the_valence_band_top_eV": {"300 K": [-0.07, -0.01, 0.09, 0.29], "600 K": [-0.2, -0.09, 0.05, 0.25], "900 K": [-0.26, -0.19, -0.02, 0.2]}, "conductivity_mass_in_electron_masses": {"300 K": [0.75, 0.76, 0.86, 1.5], "600 K": [0.94, 0.95, 1.1, 1.9], "900 K": [1.4, 1.4, 1.5, 2.5]}, "seebeck_mass_in_electron_masses": {"300 K": [0.73, 0.73, 0.8, 1.2], "600 K": [0.86, 0.87, 0.94, 1.2], "900 K": [1.0, 1.1, 1.1, 1.2]}, "highest_power_factor_over_relaxation_time_1e10_W_per_m_K2_s": {"300 K": 3.8, "600 K": 11, "900 K": 15}, "doping_at_that_power_factor_per_cm3": {"300 K": 4e+20, "600 K": 3e+20, "900 K": 4e+20}, "seebeck_coefficient_at_that_power_factor_microvolt_per_K": {"300 K": 61, "600 K": 131, "900 K": 162}, "with_a_coefficient_of_at_least_100_microvolt_per_K": {"highest_power_factor_over_relaxation_time_1e10_W_per_m_K2_s": {"300 K": 3.5}, "doping_at_that_power_factor_per_cm3": {"300 K": 6e+19}, "seebeck_coefficient_at_that_power_factor_microvolt_per_K": {"300 K": 127}}, "gap_of_these_bands_eV": 0.51}, "structure": {"cell": {"a": 8.446, "c": 6.439}, "sites": [["Ba", "3f", 0.3595, 0, 0], ["Sr", "3g", 0.6901, 0, 0.5], ["As", "2e", 0, 0, 0.1976], ["As", "4h", "1/3", "2/3", 0.3052]], "relaxed_in": "r²SCAN+rVV10", "starting_structure": "a calculated one from the Open Quantum Materials Database"}, "ground_state": {"method": "r²SCAN+rVV10", "program": "dft", "energy_above_hull_meV_per_atom": 3, "magnetic_order": "none"}, "notes_on_the_results": {"notes": ["The undoped crystal's own electrons and holes change the coefficient by 10 μV/K or more up to 10¹⁸ per cm³ at 600 K and up to 10¹⁹ at 900 K, and the second set's often at heavier doping and lower temperature too. Those values, of which some even have their sign reversed, hang on the gap, and on giving electrons and holes the same relaxation time. r²SCAN usually makes a gap too narrow. HSE06 gives these bands a gap of 0.82 eV.", "The bands have a gap of 0.51 eV, against a gap of 0.59 eV without spin–orbit coupling.", "Within 0.3 eV of their top, the valence bands have maxima at Γ (one valley) and at Γ (one valley, 0.16 eV lower).", "The highest power factor is sought among the dopings of 10¹⁷ to 10²¹ per cm³ that give the coefficient the carriers' own sign, and leave the Fermi level within 0.5 eV of the gap. At 300 K its coefficient is under 100 μV/K in size, so the carriers' own conduction of heat would leave a poor thermoelectric.", "The remaining notes are on the crystal's structure and ground state.", "At its size, the gap in r²SCAN+rVV10 is typically 20 to 40% too narrow, by our tests, and can be under half the real one."]}, "run_times": {"this_property": ["r²SCAN single point, 2 runs (12 atoms): 16 s (36 k-points) and 22 s (150 k-points) on 4 vCPUs (AMD EPYC).", "r²SCAN single point with band energies (12 atoms, 80 k-points, bands at 64 k-points): 20 s on 16 vCPUs (AMD EPYC).", "r²SCAN single point with band energies, 2 runs (12 atoms, 80 k-points): 17 s (bands at 6 k-points) and 45 s (bands at 13 k-points) on 4 vCPUs (AMD EPYC).", "r²SCAN+SOC single point with band energies, 4 runs (12 atoms, 80 k-points): from 22 s (bands at 10 k-points) to 84 s (bands at 87 k-points) on 16 vCPUs (AMD EPYC), summing to 3.2 min.", "BoltzTraP2, band interpolation and Boltzmann transport (12 atoms, 18 bands, 150 irreducible k-points): 9 s on 4 vCPUs (AMD EPYC).", "BoltzTraP2, band interpolation and search for valleys (12 atoms, 18 bands, 150 irreducible k-points): 6 s on 4 vCPUs (AMD EPYC).", "Together these used 65 vCPU-minutes."]}}